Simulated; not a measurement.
{"formula": "KTlPtF6", "space_group": "P-31c", "property": "electric field gradients and quadrupole couplings", "method": {"name": "r²SCAN", "program": "dft", "known_error": "In our tests on 74 crystals, 83 quadrupole couplings of various elements lay typically 10% from the measured ones, and within 25% four times in five, though small ones can be far off."}, "notes": ["The gradients are for atoms at rest. Vzz is the tensor's principal value of largest size. A coupling is the size of eQVzz/h, for the isotope's tabulated quadrupole moment Q (Stone, IAEA, INDC(NDS)-0833, 2021).", "Spin–orbit coupling is left out, which can move the gradients at and beside Tl and Pt. In our tests it moved some heavy elements' by next to nothing, and Bi's in Bi₂Se₃ by over half.", "We haven't compared a gradient at Tl with measurement, so the known error doesn't cover it.", "The remaining notes are on the crystal's structure and ground state.", "In our tests on compounds of Rh, Ir, Pd, Pt or Au with oxygen or a halogen, the gap in r²SCAN was typically 30 to 50% narrower than HSE06's, which may itself be too wide."], "structure": {"cell": {"a": 6.461, "c": 9.133}, "sites": [["K", "2c", "1/3", "2/3", 0.25], ["Tl", "2b", 0, 0, 0], ["Pt", "2d", "2/3", "1/3", 0.25], ["F", "12i", 0.0821, 0.4157, 0.6318]], "relaxed_in": "r²SCAN", "starting_structure": "a calculated one from the Alexandria database"}, "values": {"sites": {"K": {"Vzz_1e21_V_per_m2": 1.84, "asymmetry": 0.0, "Vzz_axis": "along c", "isotope": "39K", "quadrupole_coupling_size_MHz": 2.68, "highest_NQR_line_MHz": 1.34}, "Tl": {"Vzz_1e21_V_per_m2": 6.57, "asymmetry": 0.0}, "Pt": {"Vzz_1e21_V_per_m2": null}, "F": {"Vzz_1e21_V_per_m2": 21.1, "asymmetry": 0.05}}}, "ground_state": {"method": "r²SCAN", "program": "dft", "energy_above_hull_meV_per_atom": 43, "magnetic_order": "none"}, "notes_on_the_results": {"notes": ["In 10²¹ V/m², Vzz comes out as −1.93 (asymmetry 0.00) at Pt. That isn't given as a value, since it's what is left of large parts that cancel, on which our codes have disagreed."]}, "run_times": {"this_property": ["r²SCAN single point with electric field gradients (18 atoms, 144 k-points): 23 s on 4 vCPUs (Intel Xeon)."]}}